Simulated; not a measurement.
{"series": "Ions by the loss of Cp from MCp2H2, in the gas", "what_changes": "the central atom, M", "about": "These values are gathered from the members' own records, and the series may have further members that aren't given here. A pair of members is compared in the methods that have both. The methods disagree on it if two put it in opposite orders, each by more than any stated margin, and it's otherwise too close to tell if one is within that margin. Signs are counted likewise. A percentage is null where the mean size is within the margin. Agreement between methods doesn't show that they're right.", "quantities": [{"quantity": "the threshold at 0 K of dissociative attachment, with the electron on what is lost, in eV", "methods_and_checks": ["A threshold is the least energy that an electron has to bring for the parts at rest, with no barrier or resonance calculated, and a negative one means that the step gives out energy. Single points in PySCF, in a triple-zeta basis with diffuse functions (quadruple zeta for CCSD(T)), on ωB97X-D3(BJ) structures, with a shared spin–orbit shift and, unless the value is vertical, zero-point energy. A member may never have been made. Each ion has the lowest form that any start reached. Other isomers weren't searched for, and may lie lower. Thresholds of attachment aren't checked against measurements."], "members": [{"member": "e⁻ + HfCp2H2 → HfCpH2 + Cp⁻", "ωB97M-V": 3.13, "PBE0-D3(BJ)": 3.08, "r²SCAN-D4": 3.03, "B2GP-PLYP-D3(BJ)": 3.25}, {"member": "e⁻ + MoCp2H2 → MoCpH2 + Cp⁻", "ωB97M-V": 3.11, "PBE0-D3(BJ)": 3.15, "r²SCAN-D4": 3.08, "B2GP-PLYP-D3(BJ)": 3.64}, {"member": "e⁻ + WCp2H2 → WCpH2 + Cp⁻", "note": "The methods disagree on the spin of WCpH2: the doublet is lower in B2GP-PLYP-D3(BJ), by up to 0.05 eV. The relaxed WCpH2 is taken as the quartet in every method. ", "ωB97M-V": 3.59, "PBE0-D3(BJ)": 3.7, "r²SCAN-D4": 3.62, "B2GP-PLYP-D3(BJ)": 4.08, "CCSD(T)": 3.88}], "agreement": {"margin": 0.05, "all methods": {"on_each_member's_sign": {"agree": 3, "disagree": 0}, "on_each_pair's_order": {"agree": 2, "disagree": 0, "too_close_to_tell": 1}}, "PBE0-D3(BJ) against ωB97M-V": {"on_each_member's_sign": {"agree": 3, "disagree": 0}, "on_each_pair's_order": {"agree": 2, "disagree": 0, "too_close_to_tell": 1}, "mean_difference": 0.0333, "mean_absolute_difference_as_percent_of_the_mean_size": 2.0, "mean_absolute_difference_in_changes_between_members_as_percent_of_their_mean_size": 33.3}, "r²SCAN-D4 against ωB97M-V": {"on_each_member's_sign": {"agree": 3, "disagree": 0}, "on_each_pair's_order": {"agree": 2, "disagree": 0, "too_close_to_tell": 1}, "mean_difference": -0.0333, "mean_absolute_difference_as_percent_of_the_mean_size": 1.6, "mean_absolute_difference_in_changes_between_members_as_percent_of_their_mean_size": 27.1}, "B2GP-PLYP-D3(BJ) against ωB97M-V": {"on_each_member's_sign": {"agree": 3, "disagree": 0}, "on_each_pair's_order": {"agree": 2, "disagree": 0, "too_close_to_tell": 1}, "mean_difference": 0.38, "mean_absolute_difference_as_percent_of_the_mean_size": 11.6, "mean_absolute_difference_in_changes_between_members_as_percent_of_their_mean_size": 85.4}}}, {"quantity": "the threshold at 0 K of dissociative ionisation, in eV", "methods_and_checks": ["A threshold is the least energy that an electron has to bring for the parts at rest, with no barrier or resonance calculated, and a negative one means that the step gives out energy. Single points in PySCF, in a triple-zeta basis with diffuse functions (quadruple zeta for CCSD(T)), on ωB97X-D3(BJ) structures, with a shared spin–orbit shift and, unless the value is vertical, zero-point energy. A member may never have been made. Each ion has the lowest form that any start reached. Other isomers weren't searched for, and may lie lower. The check that follows covers only the members that are marked as within it. On 16 measured thresholds of dissociative ionisation (of halomethanes, three hydrides and three carbonyls), ωB97M-V is off by a mean of 0.25 eV (2.1%), which passes the limit of 3% that was set beforehand, as do its trends."], "members": [{"member": "e⁻ + HfCp2H2 → HfCpH2⁺ + Cp + 2 e⁻", "ωB97M-V": 11.24, "PBE0-D3(BJ)": 11.11, "r²SCAN-D4": 11.12, "B2GP-PLYP-D3(BJ)": 11.41}, {"member": "e⁻ + MoCp2H2 → MoCpH2⁺ (rearranged) + Cp + 2 e⁻", "note": "MoCpH2⁺ has 1 new H–H contact at a bonding distance (0.88 Å). So this value isn't comparable with an intact ion's. ", "ωB97M-V": 11.53, "PBE0-D3(BJ)": 11.5, "r²SCAN-D4": 11.51, "B2GP-PLYP-D3(BJ)": 12.04}, {"member": "e⁻ + WCp2H2 → WCpH2⁺ + Cp + 2 e⁻", "ωB97M-V": 12.24, "PBE0-D3(BJ)": 12.18, "r²SCAN-D4": 12.03, "B2GP-PLYP-D3(BJ)": 12.61, "CCSD(T)": 12.48}], "agreement": {"margin": 0.05, "all methods": {"on_each_member's_sign": {"agree": 3, "disagree": 0}, "on_each_pair's_order": {"agree": 3, "disagree": 0}}, "PBE0-D3(BJ) against ωB97M-V": {"on_each_member's_sign": {"agree": 3, "disagree": 0}, "on_each_pair's_order": {"agree": 3, "disagree": 0}, "mean_difference": -0.0733, "mean_absolute_difference_as_percent_of_the_mean_size": 0.6, "mean_absolute_difference_in_changes_between_members_as_percent_of_their_mean_size": 10.0}, "r²SCAN-D4 against ωB97M-V": {"on_each_member's_sign": {"agree": 3, "disagree": 0}, "on_each_pair's_order": {"agree": 3, "disagree": 0}, "mean_difference": -0.117, "mean_absolute_difference_as_percent_of_the_mean_size": 1.0, "mean_absolute_difference_in_changes_between_members_as_percent_of_their_mean_size": 19.0}, "B2GP-PLYP-D3(BJ) against ωB97M-V": {"on_each_member's_sign": {"agree": 3, "disagree": 0}, "on_each_pair's_order": {"agree": 3, "disagree": 0}, "mean_difference": 0.35, "mean_absolute_difference_as_percent_of_the_mean_size": 3.0, "mean_absolute_difference_in_changes_between_members_as_percent_of_their_mean_size": 34.0}}}, {"quantity": "the threshold at 0 K of dissociative attachment, with the electron on what remains, in eV", "methods_and_checks": ["A threshold is the least energy that an electron has to bring for the parts at rest, with no barrier or resonance calculated, and a negative one means that the step gives out energy. Single points in PySCF, in a triple-zeta basis with diffuse functions (quadruple zeta for CCSD(T)), on ωB97X-D3(BJ) structures, with a shared spin–orbit shift and, unless the value is vertical, zero-point energy. A member may never have been made. Each ion has the lowest form that any start reached. Other isomers weren't searched for, and may lie lower. Thresholds of attachment aren't checked against measurements."], "members": [{"member": "e⁻ + HfCp2H2 → HfCpH2⁻ + Cp", "note": "The methods disagree on the spin of HfCpH2⁻: the triplet is lower in PBE0-D3(BJ) and r²SCAN-D4, by up to 0.13 eV. The relaxed HfCpH2⁻ is taken as the singlet in every method.", "ωB97M-V": 4.54, "PBE0-D3(BJ)": 4.43, "r²SCAN-D4": 4.33, "B2GP-PLYP-D3(BJ)": 4.65}, {"member": "e⁻ + MoCp2H2 → MoCpH2⁻ + Cp", "note": "The double hybrid lies 0.62 eV outside the other functionals' range for this value. Either side may be wrong, as where one determinant describes a species badly.", "ωB97M-V": 3.77, "PBE0-D3(BJ)": 3.81, "r²SCAN-D4": 3.64, "B2GP-PLYP-D3(BJ)": 4.43}, {"member": "e⁻ + WCp2H2 → WCpH2⁻ + Cp", "ωB97M-V": 4.56, "PBE0-D3(BJ)": 4.64, "r²SCAN-D4": 4.46, "B2GP-PLYP-D3(BJ)": 4.99, "CCSD(T)": 4.73}], "agreement": {"margin": 0.05, "all methods": {"on_each_member's_sign": {"agree": 3, "disagree": 0}, "on_each_pair's_order": {"agree": 2, "disagree": 0, "too_close_to_tell": 1}}, "PBE0-D3(BJ) against ωB97M-V": {"on_each_member's_sign": {"agree": 3, "disagree": 0}, "on_each_pair's_order": {"agree": 2, "disagree": 0, "too_close_to_tell": 1}, "mean_difference": 0.00333, "mean_absolute_difference_as_percent_of_the_mean_size": 1.8, "mean_absolute_difference_in_changes_between_members_as_percent_of_their_mean_size": 24.1}, "r²SCAN-D4 against ωB97M-V": {"on_each_member's_sign": {"agree": 3, "disagree": 0}, "on_each_pair's_order": {"agree": 2, "disagree": 0, "too_close_to_tell": 1}, "mean_difference": -0.147, "mean_absolute_difference_as_percent_of_the_mean_size": 3.4, "mean_absolute_difference_in_changes_between_members_as_percent_of_their_mean_size": 13.9}, "B2GP-PLYP-D3(BJ) against ωB97M-V": {"on_each_member's_sign": {"agree": 3, "disagree": 0}, "on_each_pair's_order": {"agree": 2, "disagree": 0, "too_close_to_tell": 1}, "mean_difference": 0.4, "mean_absolute_difference_as_percent_of_the_mean_size": 9.3, "mean_absolute_difference_in_changes_between_members_as_percent_of_their_mean_size": 69.6}}}]}